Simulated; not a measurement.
{"formula": "Y4Cu2S", "space_group": "C2/m", "property": "magnetic moments under pressure", "method": {"name": "r²SCAN, from cells of slightly less and more volume with the shape and atoms relaxed, at 0 K", "program": "dft", "known_error": "In our tests of r²SCAN on three strongly magnetic metals, the net moment's fall with pressure was within 12% of the measured one in two of them, but three times too small in YFe₂, and in 29 crystals whose d ln m/d ln V was 1 or more, another meta-GGA found no magnetic order in half, and typically differed by a factor of two in the rest."}, "caution": "The crystal's structure or ground state is in some doubt; see the notes after the results.", "structure": {"cell": {"a": 12.991, "b": 3.818, "c": 8.271, "beta": 125.98}, "sites": [["Y", "4i", 0.0936, 0, 0.3971], ["Y", "4i", 0.3294, 0, 0.9229], ["Cu", "4i", 0.3878, 0, 0.3271], ["S", "2a", 0, 0, 0]], "relaxed_in": "r²SCAN", "starting_structure": "a calculated one from the Alexandria database"}, "values": {"log_moment_slope_with_log_volume": 0.71, "hydrostatic_bulk_modulus_GPa": 68.7}, "ground_state": {"method": "r²SCAN", "program": "dft", "energy_above_hull_meV_per_atom": 39, "magnetic_order": "antiferromagnetic"}, "notes_on_the_results": {"notes": ["With 2% less and more volume (steps of 0.02 in ln V), and the shape and atoms relaxed, in the same magnetic order, the pressure changes by +1.43 and −1.32 GPa, which is a bulk modulus of 68.7 GPa. Each 1% of volume changes a by 0.38%, b by 0.31% and c by 0.35%, and the angles too.", "The integral of the spin density's size, which is 0.16 μB per atom, changes by −1.42% when squeezed and by +1.41% when stretched, so d ln m/d ln V is 0.71.", "The remaining notes are on the crystal's structure and ground state.", "Only some starts reach its moments, and DFT often gives such a metal moments that the real one lacks, so this one's may not be real."]}, "run_times": {"this_property": ["r²SCAN relaxation in a fixed cell, 9 runs (14 atoms, 324 k-points, spin-polarised): from 25 s (1 step) to 2.0 min (4 steps) on 16 vCPUs, summing to 9.2 min."]}}